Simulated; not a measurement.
{"formula": "K2MnCr2Se6", "space_group": "C2/m", "property": "band gap", "method": {"name": "HSE06, without phonons or spin–orbit coupling", "program": "dft", "known_error": "In our tests on 44 magnetic insulators of 3d metals, HSE06 missed the measured gap, mostly an edge of absorption, by 0.7 eV on average, and was usually too wide."}, "notes": ["The least direct gap is taken within one spin.", "HSE06's band edges were sought on its k-mesh, at points where the ground state's bands lie at or near their edges, and where its own levels pointed to a narrower gap. So a place that symmetry doesn't fix is usually taken from those bands, and is only rough.", "HSE06 can open a false gap in a magnetic chalcogenide, pnictide or intermetallic compound of V, Cr, Fe, Co or Ni that is really a metal, or make a real gap far too wide: in one of our tests three times the measured one.", "Coordinates of k are in the reciprocal axes of the conventional cell.", "The remaining notes are on the crystal's structure and ground state.", "r²SCAN+rVV10 can choose the wrong magnetic order, or give one to a crystal that really has none."], "caution": "The crystal's structure or ground state is in some doubt; see the notes after the results.", "values": {"band_gap_eV": 0.53, "gap_type": "indirect", "valence_top_at": "Γ", "conduction_bottom_at": "near k = (0.24, 0.69, 0.2)", "least_direct_gap_eV": 0.73, "least_direct_gap_at": "zone-boundary point k = (0, 0, 0.5)"}, "structure": {"cell": {"a": 6.406, "b": 11.087, "c": 7.879, "beta": 105.93}, "sites": [["K", "4g", 0, 0.1678, 0], ["Mn", "2c", 0, 0, 0.5], ["Cr", "4h", 0, 0.3324, 0.5], ["Se", "4i", 0.2708, 0, 0.3201], ["Se", "8j", 0.2265, 0.1633, 0.6796]], "relaxed_in": "r²SCAN+rVV10", "starting_structure": "a calculated one from the Alexandria database"}, "ground_state": {"method": "r²SCAN+rVV10", "program": "dft", "energy_above_hull_meV_per_atom": 0, "band_gap_eV": 0.45, "magnetic_order": "ferromagnetic", "kind_of_order_is_decided_in_this_method": false}, "notes_on_the_results": {"notes": ["Both edges belong to the majority spin.", "The remaining notes are on the crystal's structure and ground state.", "The magnetic order is undecided, since the lowest states are too close to rank with confidence.", "The gap depends on the order: in r²SCAN+rVV10 and on the same k-points, another state, with opposed spins and no net moment, has a gap that is 0.13 eV wider."]}, "run_times": {"this_property": ["HSE06 single point with band energies, 2 runs (11 atoms, 30 k-points, bands at 6 k-points, spin-polarised): 54 s to 1.9 min each on 16 vCPUs (Intel Xeon).", "PBEsol+U single point, 6 runs (11 atoms, 12 k-points, spin-polarised): 8 to 17 s each on 4 vCPUs (Intel Xeon), summing to 73 s.", "PBEsol+U search for the lowest filling of the orbitals (11 atoms, 12 k-points, spin-polarised, light settings): 25 s on 4 vCPUs (Intel Xeon).", "Together these used 51 vCPU-minutes."]}}